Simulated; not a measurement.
{"formula": "Y2AlSi2", "space_group": "P4/mbm", "property": "Bader charges", "method": {"name": "r²SCAN, with Bader's analysis of the density", "program": "our DFT code", "known_error": "In our tests on over 100 crystals, our DFT code's and VASP's mean charges of an element differed by 0.01 e in the median, and by about 0.3 e at most, in perchlorates, where our DFT code's match a calculation with all the electrons."}, "notes": ["A Bader charge is not an oxidation state: in a salt it's usually smaller, and in an alloy it also counts how the atoms share the space.", "Our own script averages the atoms' charges, and gives any maximum of the density on a bond between two like atoms of a non-metal or metalloid to those atoms.", "Electrons between the atoms, as in an electride, count as an atom's unless the density has a maximum there."], "values": {"mean_charges_e": {"Y": 1.51, "Al": 0.6, "Si": -1.81}, "mean_basin_volumes_Å3": {"Y": 16.0, "Al": 17.1, "Si": 26.1}}, "structure": {"cell": {"a": 6.855, "c": 4.31}, "sites": [["Y", "4g", 0.1782, 0.6782, 0], ["Al", "2b", 0, 0, 0.5], ["Si", "4h", 0.377, 0.877, 0.5]], "relaxed_in": "r²SCAN", "starting_structure": "a calculated one from the Alexandria database"}, "ground_state": {"method": "r²SCAN", "program": "our DFT code", "energy_above_hull_meV_per_atom": 9, "magnetic_order": "none"}, "notes_on_the_results": {"notes": ["The remaining notes are on the crystal's structure and ground state.", "The crystal lies 9 meV per atom above another structure of this formula, a measured one (COD 1526746) in space group Immm."]}, "run_times": {"this_property": ["Our DFT code, r²SCAN single point with Bader charges (10 atoms, 400 k-points): 23 s on 4 vCPUs (AMD EPYC)."]}}